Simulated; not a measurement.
{"fragment": "CH3NHC", "formula": "C2H4N", "face": "Ir(111)", "about": "Part of a network of reactions for the thermal atomic layer deposition of Ir on itself. The slab was cut from the crystal at rev-vdW-DF2's lattice (a = 3.859 Å), and is 11.1 Å thick, with its lowest 67% of atoms held. In rev-vdW-DF2's tests of this slab with Cl, CO and an adatom, a finer k-mesh than the energies' moved an energy of adsorption by up to 0.02 eV (1.0%), a wider cell (where the site was the same) by 0.05 eV (2.3%), and more held layers by 0.06 eV (2.9%), where the percentages are of those energies' mean size.", "method": "Plane-wave PAW DFT. rev-vdW-DF2 made the structures and vibrations, from starts that learned potentials proposed, and r²SCAN+rVV10, optB88-vdW and RPBE are single points on those structures. optB88-vdW is close kin to rev-vdW-DF2, so their agreement shows little, and RPBE has no dispersion, so it binds large fragments too weakly. A star marks what is adsorbed. Each fragment is alone in its cell on a clean face, where a film that grows is crowded and rough. Energies are electronic, with no zero-point energy unless they say so. The slab is Ir96, with its lowest 64 atoms held, in a cell of 1.03 nm² by 30 Å, with a dipole correction. Its k-mesh is 2×2 shifted for structures and 3×3 shifted for energies, which are extrapolated from a Gaussian smearing of 0.2 eV. Each energy had a search for lower electronic states. rev-vdW-DF2's also tested for a magnet, and the other methods have spin only where it found one. Free molecules and solids were relaxed in rev-vdW-DF2 too, in cells and meshes of their own, and each method has one cutoff for them and the slab. Atoms count as bonded within 1.22 times the sum of their covalent radii plus 0.1 Å, and hollows of different stacking aren't told apart. Wavenumbers are with the slab held still, so by the reduced mass the stretch of a bond to one of its atoms is too low, by up to about half where that atom is much the lighter.", "search": "The learned potential PET-MAD relaxed 112 starts, which were made by docking it at random sites. It then tried 64 changes to the lowest. Another learned potential relaxed 144 more starts. DFT relaxed 5 of the proposed structures.", "known_errors": ["Against 9 binding energies of H, O and small molecules on Ru, Rh and Ir, derived from measurements, the mean absolute error was 0.33 eV (29% of the mean size) in rev-vdW-DF2, 0.49 (43%) in r²SCAN+rVV10, 0.33 (29%) in optB88-vdW and 0.29 (25%) in RPBE. In rev-vdW-DF2, all of them were too strong. RPBE's error is mostly that of NH₃ and two alkanes, which it binds too weakly or not at all. In rev-vdW-DF2, 7 differences between them of over 0.2 eV (0.61 on average) were 25% off, and 100% had the right sign. So rev-vdW-DF2 missed our pass mark (0.2 eV and 25%, with differences under 50% off and 85% right in sign). Trends between faces are barely tested. No measured case had a halogen, a precursor or a large ligand, or was on Mo or a compound.", "A random 75 early fragments were searched again, about three times as hard and from another seed. In rev-vdW-DF2 that found a state over 0.1 eV lower (3% of a mean formation energy) in 6 of them, by at most 0.8 eV. The larger ones among them had had about 50 to 65 starts on PET-MAD, where later ones have 112."], "formation_energy_eV": {"reaction": "2 CH4(g) + NH3(g) → CH3NHC* + 3.5 H2(g)", "rev-vdW-DF2": 1.15, "r²SCAN+rVV10": 1.31, "optB88-vdW": 1.2, "RPBE": 2.17, "range": "1.02 eV, 70% of their mean size (0.16 eV without RPBE)", "signs": "agree"}, "in_rev-vdW-DF2": {"bonded": "C to 3 Ir", "bonds_to_the_slab_Å": {"C1–Ir(s)": [2.0, 2.04, 2.12]}, "own_bonds_Å": {"C1–N2": 1.34, "N2–H3": 1.02, "N2–C4": 1.46, "C4–H5": 1.1, "C4–H6": 1.1, "C4–H7": 1.1}, "bader_charge_e": -0.08, "bader_charges_e": {"C1": 0.16, "N2": -1.1, "H3": 0.41, "C4": 0.34, "H5": 0.03, "H6": 0.04, "H7": 0.04}, "work_function_eV": {"clean": 5.75, "with_it": 4.71}, "d_band_centre_of_the_bonded_atoms_when_clean_eV": -2.13, "largest_move_of_a_slab_atom_Å": 0.1, "wavenumbers_cm-1": "41 70 106 140 253 304 375 428 624 984 1094 1130 1296 1388 1420 1433 1458 2925 2988 3047 3455", "poses_and_their_eV_above_it_on_the_structures_mesh": [["C to 3 Ir", 0.0], ["C to 2 Ir", 0.07], ["C to 2 Ir", 0.11], ["C to 3 Ir; N to 1 Ir", 0.31]], "structure_Å": "C1 0.00 0.00 1.32; N2 -0.09 -0.04 2.66; H3 -0.82 0.52 3.10; C4 0.68 -0.96 3.49; H5 0.44 -0.77 4.54; H6 0.42 -2.00 3.24; H7 1.75 -0.81 3.32; Ir(s) -1.50 -0.81 0.06; Ir(s) 1.33 -0.82 0.08; Ir(s) -0.10 1.62 0.08"}, "run_times": ["a search for a fragment's poses with the learned potential PET-MAD (103 atoms): 564 s on 16 vCPUs (AMD EPYC).", "relaxations with a learned potential, and not DFT (103 atoms): 18 s on one shared H100.", "rev-vdW-DF2 relaxation of a slab, 6 runs (96 to 103 atoms): 58 to 973 s each on 16 vCPUs (AMD EPYC, Intel Xeon).", "rev-vdW-DF2 single point on a slab, with a search for lower electronic states, 4 runs (96 to 103 atoms): 37 to 570 s each on 16 vCPUs (AMD EPYC).", "r²SCAN+rVV10 single point on a slab, with a search for lower electronic states, 2 runs (96 to 103 atoms): 276 to 952 s each on 16 vCPUs (AMD EPYC, Intel Xeon).", "optB88-vdW single point on a slab, with a search for lower electronic states, 2 runs (96 to 103 atoms): 70 to 88 s each on 16 vCPUs (AMD EPYC).", "RPBE single point on a slab, with a search for lower electronic states, 2 runs (96 to 103 atoms): 52 to 70 s each on 16 vCPUs (AMD EPYC).", "rev-vdW-DF2 force constants of an adsorbate by finite differences in the DFT code, 2 runs (103 atoms): 408 to 1,717 s each on 16 vCPUs (AMD EPYC, Intel Xeon)."]}